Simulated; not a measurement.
{"formula": "MgNiP2O7", "space_group": "P-1", "property": "magnetic ground state among collinear orders", "method": {"name": "r²SCAN+U (U = 2.4 eV on Ni)", "program": "dft", "known_error": "On oxides and halides with a U in our tests, it told rightly whether a magnet has a net moment or is an antiferromagnet in 158 of 184, missed measured ordered moments by 0.3 μB on average, and gave an order to 10 of 11 that really have none. Its competing phases and elements may have used any of our builds. Put on one zero, their energies agreed within 0.13 meV per atom in nine of ten, but about one magnetic run in fifty ended in another state."}, "notes": ["The moments are spins alone, and a site's is that within a sphere whose radius is about 0.4 of its atom's shortest bond.", "A label such as O6 counts that element's sites, in the structure's order.", "In our tests on oxides of divalent Mn or Ni, the gap in r²SCAN with a U was mostly too narrow, by up to 1.8 eV."], "caution": "Some of these results are doubtful; see the notes after them.", "values": {"magnetic_order": "antiferromagnetic", "kind_of_order_is_decided_in_this_method": true, "net_moment_μB_per_formula_unit": 0.0, "site_moments_μB": {"Ni": [1.71, -1.71], "O6": [0.06, -0.06]}, "list_of_orders": [{"order": "the ground state's order (spins opposed in none of the Ni–Ni pairs at 3.16 Å, all at 4.96 Å, all at 5.44 Å and none at 5.62 Å)", "energy_meV_per_magnetic_atom": -1.1}, {"order": "spins opposed in none of the Ni–Ni pairs at 3.16 Å, all at 4.96 Å, all at 5.44 Å and all at 5.62 Å", "energy_meV_per_magnetic_atom": -1.1}, {"order": "spins opposed in none of the Ni–Ni pairs at 3.16 Å, all at 4.96 Å, none at 5.44 Å and none at 5.62 Å", "energy_meV_per_magnetic_atom": -1.1}, {"order": "spins opposed in none of the Ni–Ni pairs at 3.16 Å, all at 4.96 Å, none at 5.44 Å and all at 5.62 Å", "energy_meV_per_magnetic_atom": -1.1}, {"order": "parallel spins", "energy_meV_per_magnetic_atom": 0}, {"order": "spins opposed in all of the Ni–Ni pairs at 3.16 Å, none at 4.96 Å, all at 5.44 Å and none at 5.62 Å", "energy_meV_per_magnetic_atom": 0.8}]}, "structure": {"cell": {"a": 6.217, "b": 6.414, "c": 6.775, "alpha": 80.74, "beta": 65.23, "gamma": 80.4}, "sites": [["Mg", "2i", 0.206, 0.1472, 0.365], ["Ni", "2i", 0.407, 0.3204, 0.6954], ["P", "2i", 0.141, 0.6265, 0.1996], ["P", "2i", 0.2642, 0.8324, 0.7483], ["O", "2i", 0.096, 0.9293, 0.6409], ["O", "2i", 0.0992, 0.7618, 0.9915], ["O", "2i", 0.1145, 0.3468, 0.6238], ["O", "2i", 0.2277, 0.4005, 0.1428], ["O", "2i", 0.308, 0.7422, 0.24], ["O", "2i", 0.4199, 0.6371, 0.6424], ["O", "2i", 0.4326, 0.9871, 0.7384]], "relaxed_in": "r²SCAN+U (U = 2.4 eV on Ni)", "starting_structure": "a calculated one from the Materials Project"}, "ground_state": {"method": "r²SCAN+U", "program": "dft", "energy_above_hull_meV_per_atom": 34}, "notes_on_the_results": {"notes": ["By their coarse meshes of k-points, the list's energies can be several meV off.", "Another structure of this formula, one from the Materials Project in space group P-1 too but with its atoms arranged differently, lies 29 meV per atom below the crystal.", "Spins are parallel out to 3.16 Å, and opposed in all of the Ni–Ni pairs at 4.96 Å and in all at 5.44 Å. The spins form (110) layers 2.0 to 2.4 Å apart, two up and two down.", "This is the lowest state found from 17 collinear starts. The list's distances and energies, per Ni, are from rougher runs with fewer k-points, on the structure relaxed from parallel spins. With the full k-points, and relaxed only where that promised a gain, this state lies 1.1 meV per Ni below parallel spins. Relaxing this order promised next to no gain, so its structure is the one to which the parallel start relaxed. The list leaves out further states, from −0.1 up."]}}